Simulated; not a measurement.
{"formula": "Au3Sb2", "space_group": "R-3m", "property": "relaxed structure and formation energy", "method": {"name": "r²SCAN", "program": "dft", "known_error": "On compounds other than oxides and halides in our tests, it missed measured formation enthalpies by 0.06 eV per atom and volumes by 1.6% on average. Its competing phases and elements may have used any of our builds. Put on one zero, their energies agreed within 0.13 meV per atom in nine of ten, but about one magnetic run in fifty ended in another state."}, "notes": ["The values with spin–orbit coupling rest on a further run, with no atom moved. All the others leave it out.", "The hull is built from a list of measured and predicted phases of these elements, in the same method. Most of those were relaxed by a learned potential and then loosely by DFT, which in a few left the potential's cell as it was.", "In our tests the cohesive energies of 22 transition metals missed by 0.4 eV per atom on average, and a compound carries its elements' errors in proportion.", "The states at the Fermi level are averaged over about 0.1 eV.", "A label such as Au1 counts that element's sites, in the structure's order.", "The formation energy is relative to fcc Au and rhombohedral Sb."], "values": {"formation_energy_eV_per_atom": -0.002, "energy_above_hull_meV_per_atom": 33, "cohesive_energy_eV_per_atom": 3.07, "band_gap_eV": 0.0, "states_at_fermi_level_per_eV_per_atom": 0.42, "unenhanced_sommerfeld_coefficient_mJ_per_K2_per_mol_of_atoms": 0.98, "density_g_per_cm3": 12.35, "volume_Å3_per_atom": 22.44, "magnetic_order": "none", "formation_energy_with_spin_orbit_eV_per_atom": 0.0, "band_gap_with_spin_orbit_eV": 0.0, "states_at_fermi_level_with_spin_orbit_per_eV_per_atom": 0.43, "dimensions_of_bonding": 3, "is_polar": false, "nearest_neighbours_Å": {"Au–Au": 2.79, "Au–Sb": 2.79}, "neighbours": {"Au1": "6 Sb at 2.87 Å [octahedron]", "Au2": "3 Au at 2.79 Å and 3 Sb at 2.79 Å", "Sb": "6 Au (3 at 2.79 and 3 at 2.87 Å) [octahedron]"}, "lowest_mixture_of_other_formulas": [{"formula": "AuSb2", "space_group": "Pa-3", "share_of_atoms": 0.6, "formation_energy_eV_per_atom": -0.059, "structure_is_from": "the Materials Project"}, {"formula": "Au", "share_of_atoms": 0.4}], "energy_above_that_mixture_meV_per_atom": 33}, "structure": {"cell": {"a": 4.027, "c": 23.973}, "sites": [["Au", "3a", 0, 0, 0], ["Au", "6c", 0, 0, 0.1987], ["Sb", "6c", 0, 0, 0.4038]], "relaxed_in": "r²SCAN", "before_relaxation": {"source": "a calculated one from the Alexandria database", "space_group": "R-3m", "cell": {"a": 4.145, "c": 23.188}, "sites": [["Au", "3a", 0, 0, 0], ["Au", "6c", 0, 0, 0.1986], ["Sb", "6c", 0, 0, 0.4035]]}}, "notes_on_the_results": {"notes": ["DFT reaches this structure both by itself and after a learned potential has taken the relaxation's first steps. No distortion of lower symmetry was looked for, except any that an order of spins or orbitals brings, so the crystal may be unstable against one.", "Another structure of this formula, one from Alexandria in space group Ibam, lies 23 meV per atom above the crystal.", "No lower state came from starting with parallel spins."]}, "run_times": {"relaxation_and_ground_state": ["The learned potential PET-MAD, first guess at the structure, which DFT may not use (5 atoms): 15 s on 4 vCPUs (AMD EPYC).", "r²SCAN single point, 6 runs (5 atoms): from 6 s (338 k-points, spin-polarised, light settings) to 12 s (864 k-points) on 4 vCPUs, summing to 53 s.", "r²SCAN relaxation, 2 runs (5 atoms): 10 s (196 k-points, 4 steps) and 20 s (392 k-points, 7 steps) on 4 vCPUs (AMD EPYC).", "r²SCAN single point with band energies (5 atoms, 400 k-points, bands at 213 k-points): 17 s on 4 vCPUs (AMD EPYC).", "r²SCAN single point with density of states (5 atoms, 196 k-points, 1,568-point k-mesh for the density of states): 10 s on 4 vCPUs (AMD EPYC).", "r²SCAN+SOC single point with density of states (5 atoms, 196 k-points, 1,568-point k-mesh for the density of states): 21 s on 16 vCPUs (AMD EPYC).", "Together these used 14 vCPU-minutes."]}}